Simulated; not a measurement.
{"material": "amorphous Si₂₀S₅₃Te₂₇", "family": "infrared chalcogenide glasses", "design": {"base": "S", "second": "Te", "second_percent": 27, "third": "Si", "third_percent": 20, "fourth": null, "fourth_percent": 0}, "nominal_atomic_percent": {"S": 53.0, "Si": 20.0, "Te": 27.0}, "method": "A learned potential (a NEP) cooled 6 melts of about 100 atoms (starting temperature 1200 K) at 0.7 K/ps, under 0.3 GPa, and another, PET-MAD, annealed them. r²SCAN+rVV10 then relaxed each glass's atoms and volume at 0 K. The melts were cooled under a load, which was chosen to bring six trial glasses near their measured densities. So fast a quench leaves more disorder than a real glass has, and the composition may really crystallise or unmix. VASP then calculated the cells in r²SCAN+rVV10 at one k-point, without spin. A cell counts as relaxed if no force is over 0.15 eV/Å. A learned potential proposes how the ions follow a strain or a field, and directions in which it slides are pinned. That can leave one cell's modulus a fifth too high. The moduli are Voigt's averages, an upper bound. Neighbours are counted within 0.4 Å of the sum of their covalent radii but not across four-membered rings, and their means are over the atoms. The mean bond length averages each kind of bond's median. The formation energy is from the elements' crystals and molecules, whose runs had their own cutoff and k-meshes, with no correction. The electrons' responses are plain r²SCAN's. The spectrum is of independent electrons on a finer mesh, with the empty bands raised by HSE06's shift. Tauc's line is fitted where α is 100,000 to 400,000 per cm. The index is at 1550 nm, from that spectrum alone. The index leaves out the defects' absorption, below the Tauc gap or under 0.25 eV in r²SCAN. A nearly gapless cell's index can be a fifth from the others'.", "check_against_measurements": {"summary": "Against measurements on chalcogenide films and glasses, this method's mean error, and its root-mean-square error in a change, were: density 3% low and 4% (32 cases, and 1 with no value); Young's modulus 14% low and 20% (32 cases); index 7% high and 11% (18 cases); dielectric constant κ 4% high and 24% (8 cases, and 2 with no value); Tauc gap 22% low and 29% (27 cases). Over amorphous materials of all sorts, they were 1% high and 2% for 50 bond lengths, and 1% high and 13% for 53 coordination numbers. Between like materials the Tauc gap did no better than predicting no change. There were too few cases to judge dielectric constant κ. No formation energy or thermal conductivity was compared.", "properties": {"density": {"bar": "met", "least_change_taken_as_resolved": "10%"}, "Young's modulus": {"bar": "missed, with an error in a change of 20%, against a bar of 13% and 44% for predicting no change", "least_change_taken_as_resolved": "22%"}, "refractive index": {"bar": "missed, with an error in a change of 11%, against a bar of 3.5% and 22% for predicting no change", "least_change_taken_as_resolved": "13%"}, "mean bond length": {"bar": "missed, with an error in a change of 2.7% among films, against a bar of 2% and 22% for predicting no change", "least_change_taken_as_resolved": "4%"}, "mean coordination number": {"bar": "missed, with an error in a change of 13% (15% among films), against a bar of 10% and 69% for predicting no change", "least_change_taken_as_resolved": "17%"}}, "failed": {"Tauc gap, between like materials": "an error in a change of 29%, against a bar of 9% and 24% for predicting no change"}}, "remarks": ["Tauc's line is fitted to the cells' mean r²SCAN spectrum of independent electrons, raised by that much, where α is 100,000 to 400,000 cm⁻¹."], "density_g_per_cm3": {"mean": 3.159, "standard_error": 0.023, "cells": 6}, "youngs_modulus_gpa": {"mean": 13.288, "standard_error": 0.926, "cells": 6}, "refractive_index": {"mean": 2.525, "standard_error": 0.076, "cells": 4}, "static_dielectric_constant": {"mean": 10.036, "standard_error": 1.113, "cells": 2}, "tauc_gap_ev": {"mean": 1.132, "standard_error": 0.129, "cells": 4}, "mean_coordination": {"mean": 2.48, "standard_error": 0.016, "cells": 6}, "mean_bond_length_angstrom": {"mean": 2.293, "standard_error": 0.005, "cells": 6}, "formation_energy_ev_per_atom": {"mean": -0.342, "standard_error": 0.002, "cells": 6}, "reuss_lower_bound_on_youngs_modulus_gpa": 9.919, "neighbours": {"S": {"S": {"number": 0.088, "median_distance_angstrom": 2.037}, "Si": {"number": 1.509, "median_distance_angstrom": 2.136}, "Te": {"number": 0.406, "median_distance_angstrom": 2.446}}, "Si": {"S": {"number": 4.0, "median_distance_angstrom": 2.136}}, "Te": {"S": {"number": 0.796, "median_distance_angstrom": 2.446}, "Te": {"number": 1.481, "median_distance_angstrom": 2.785}}}, "spectrum": {"note": "Near and below the gap it includes the defect states that so fast a quench leaves.", "photon_energy_ev": [0.1, 0.6, 1.1, 1.6, 2.1, 2.6, 3.1, 3.6, 4.1], "epsilon_2": [0.0, 2.522, 0.872, 1.217, 2.682, 3.464, 4.708, 4.981, 4.879]}, "notes_on_the_results": {"remarks": ["Cell 1 gave no response to a field. The electrons didn't reach self-consistency.", "Cell 3 gave no response to a field. Its gap in r²SCAN is under 0.25 eV, which is too narrow for a finite field.", "HSE06's highest filled and lowest empty levels at Γ, which may be a defect's, lie 1.40, 0.94, 0.23, 1.35 eV apart in the cells. It puts the six levels on each side of the gap 0.48 eV further apart, on average, than r²SCAN does.", "The cells' own indices are 2.401, 2.428, 2.530, 2.727, and those cells' mean density is 3.189 g/cm³."]}, "run_times": ["melt and quench on a learned NEP in LAMMPS, and an anneal on PET-MAD-S 1.6, 6 runs (100 atoms): 1,359 to 1,423 s each on 4 vCPUs (AMD EPYC).", "r²SCAN+rVV10 relaxation in VASP, 6 runs (100 atoms): 538 to 1,885 s each on 16 vCPUs (AMD EPYC, Intel Xeon).", "r²SCAN response to a field in VASP, with no result, 2 runs: 105 to 4,987 s each on 16 vCPUs (AMD EPYC).", "r²SCAN+rVV10 elastic constants in VASP, 6 runs (100 atoms): 1,083 to 1,577 s each on 16 vCPUs (AMD EPYC, Intel Xeon).", "HSE06 levels in VASP, 4 runs (100 atoms): 154 to 1,188 s each on 16 vCPUs (Intel Xeon).", "r²SCAN optical spectrum in VASP, 4 runs (100 atoms): 511 to 912 s each on 16 vCPUs (AMD EPYC, Intel Xeon).", "r²SCAN response to a field in VASP, 2 runs (100 atoms): 2,970 to 4,806 s each on 16 vCPUs (AMD EPYC).", "r²SCAN+rVV10 force constants in VASP, 2 runs (100 atoms): 577 to 737 s each on 16 vCPUs (AMD EPYC, Intel Xeon)."]}